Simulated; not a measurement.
{"formula": "BaNdZn3GaO7", "space_group": "P6_3mc", "property": "electric field gradients and quadrupole couplings", "method": {"name": "r²SCAN", "program": "our DFT code", "known_error": "In our tests on 74 crystals, 83 quadrupole couplings of various elements lay typically 10% from the measured ones, and within 25% four times in five, though small ones can be far off."}, "notes": ["The gradients are for atoms at rest. Vzz is the tensor's principal value of largest size. A coupling is the size of eQVzz/h, for the isotope's tabulated quadrupole moment Q (Stone, IAEA, INDC(NDS)-0833, 2021). A site's number counts its element's sites in the structure's order.", "Any hyperfine field from the 4f moments of Nd is left out.", "The remaining notes are on the crystal's structure and ground state.", "Nd is calculated as trivalent, with its 4f electrons held in the core, so their moment and levels are left out. Its PAW file is pslibrary's, regenerated with an added f projector that was set by agreement with VASP.", "The gap in r²SCAN is usually too narrow, but the 4f levels that are left out, above all Pr's and Tb's, can really lie inside a wide gap, and make the real one narrower still."], "values": {"sites": {"Ba": {"Vzz_1e21_V_per_m2": -1.69, "asymmetry": 0.0, "isotope": "137Ba", "quadrupole_coupling_size_MHz": 9.62, "highest_NQR_line_MHz": 4.81}, "Nd": {"Vzz_1e21_V_per_m2": null}, "Zn": {"Vzz_1e21_V_per_m2": -4.7, "asymmetry": 0.47, "isotope": "67Zn", "quadrupole_coupling_size_MHz": 13.9, "highest_NQR_line_MHz": 4.0}, "Ga": {"Vzz_1e21_V_per_m2": 2.17, "asymmetry": 0.0, "Vzz_axis": "along c (towards a neighbouring O)", "isotope": "69Ga", "quadrupole_coupling_size_MHz": 8.99, "highest_NQR_line_MHz": 4.5}, "O1": {"Vzz_1e21_V_per_m2": 3.03, "asymmetry": 0.0, "isotope": "17O", "quadrupole_coupling_size_MHz": 1.88, "highest_NQR_line_MHz": 0.563}, "O2": {"Vzz_1e21_V_per_m2": 4.96, "asymmetry": 0.26, "isotope": "17O", "quadrupole_coupling_size_MHz": 3.07, "highest_NQR_line_MHz": 0.91}, "O3": {"Vzz_1e21_V_per_m2": 4.12, "asymmetry": 0.77, "isotope": "17O", "quadrupole_coupling_size_MHz": 2.55, "highest_NQR_line_MHz": 0.701}}}, "structure": {"cell": {"a": 6.419, "c": 10.514}, "sites": [["Ba", "2b", "1/3", "2/3", 0], ["Nd", "2b", "1/3", "2/3", 0.3438], ["Zn", "6c", 0.1692, 0.8308, 0.6562], ["Ga", "2a", 0, 0, 0.4068], ["O", "2a", 0, 0, 0.2282], ["O", "6c", 0.1549, 0.8451, 0.4673], ["O", "6c", 0.4945, 0.5055, 0.199]], "relaxed_in": "r²SCAN", "starting_structure": "a calculated one from the Open Quantum Materials Database"}, "ground_state": {"method": "r²SCAN", "program": "our DFT code", "energy_above_hull_meV_per_atom": 5, "magnetic_order_without_4f_moments": "none"}, "notes_on_the_results": {"notes": ["In 10²¹ V/m², Vzz comes out as −1.88 (asymmetry 0.00) at Nd. That isn't given as a value, since the 4f electrons are frozen as a round shell, which leaves out their own gradient.", "By Löwdin's projections, Ga's p orbital along the axis of Vzz holds 0.47 electrons, and the two across it 0.47 each on average. These counts move charge from anions to cations, so they compare only between sites with like neighbours, and to about 0.03 electron. In our tests an imbalance of under 0.2 electron followed the gradient poorly."]}, "run_times": {"this_property": ["Our DFT code, r²SCAN single point with electric field gradients (26 atoms, 144 k-points): 47 s on 4 vCPUs (AMD EPYC).", "Our DFT code, r²SCAN single point (26 atoms, 144 k-points): 57 s on 4 vCPUs (AMD EPYC).", "Together these used 6.9 vCPU-minutes."]}}